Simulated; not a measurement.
{"formula": "Ca4Mg4Fe3H22", "space_group": "P-43m", "property": "relaxed structure and formation energy", "method": {"name": "r²SCAN", "program": "dft", "known_error": "On compounds other than oxides and halides in our tests, it missed measured formation enthalpies by 0.06 eV per atom and volumes by 1.6% on average. Its competing phases and elements may have used any of our builds. Put on one zero, their energies agreed within 0.13 meV per atom in nine of ten, but about one magnetic run in fifty ended in another state."}, "notes": ["A learned potential took the relaxation's first steps, and DFT finished it. No distortion of lower symmetry was looked for, except any that an order of spins or orbitals brings, so the crystal may be unstable against one.", "The hull is built from a list of measured and predicted phases of these elements, in the same method. Most of those were relaxed by a learned potential and then loosely by DFT, which in a few left the potential's cell as it was.", "In our tests the cohesive energies of 22 transition metals missed by 0.4 eV per atom on average, and a compound carries its elements' errors in proportion.", "The formation energy leaves out zero-point energy, which matters with so much hydrogen.", "A label such as H1 counts that element's sites, in the structure's order.", "Our list of phases has no other structure of this formula, so none was compared.", "The gap in r²SCAN is typically 20 to 30% too narrow, by our tests."], "structure": {"cell": {"a": 6.635}, "sites": [["Ca", "4e", 0.2075, 0.2075, 0.2075], ["Mg", "4e", 0.711, 0.711, 0.711], ["Fe", "3c", 0, 0.5, 0.5], ["H", "4e", 0.8712, 0.8712, 0.8712], ["H", "6g", 0.2363, 0.5, 0.5], ["H", "12h", 0.263, 0.5, 0]], "relaxed_in": "r²SCAN", "before_relaxation": {"source": "a calculated one from the Materials Project", "space_group": "P-43m", "cell": {"a": 6.685}, "sites": [["Ca", "4e", 0.2089, 0.2089, 0.2089], ["Mg", "4e", 0.7125, 0.7125, 0.7125], ["Fe", "3c", 0, 0.5, 0.5], ["H", "4e", 0.8727, 0.8727, 0.8727], ["H", "6g", 0.2362, 0.5, 0.5], ["H", "12h", 0.2634, 0.5, 0]]}}, "values": {"formation_energy_eV_per_atom": -0.473, "energy_above_hull_meV_per_atom": 0, "cohesive_energy_eV_per_atom": 2.91, "band_gap_eV": 2.0, "gap_is_direct": true, "least_direct_gap_eV": 2.0, "density_g_per_cm3": 2.54, "volume_Å3_per_atom": 8.85, "magnetic_order": "none", "dimensions_of_bonding": 3, "is_polar": false, "nearest_neighbours_Å": {"Fe–H": 1.57, "Mg–H": 1.84, "Ca–H": 2.35}, "neighbours": {"Ca": "12 H (3 at 2.35, 6 at 2.41 and 3 at 2.75 Å) [CaH₁₂ anticuboctahedron]", "Mg": "10 H (1 at 1.84, 3 at 2.01 and 6 at 2.38 Å)", "Fe": "6 H at 1.57 Å [FeH₆ octahedron]", "H1": "1 Mg at 1.84 Å and 3 Ca at 2.35 Å", "H2": "1 Fe at 1.57 Å, 2 Mg at 2.01 Å and 2 Ca at 2.75 Å", "H3": "1 Fe at 1.57 Å, 2 Mg at 2.38 Å and 2 Ca at 2.41 Å"}, "shortest_distances_of_other_pairs_Å": {"Mg–Fe": 2.76, "Ca–Fe": 3.07, "Ca–Mg": 3.38, "Ca–Ca": 3.89, "Mg–Mg": 3.96}, "lowest_mixture_of_other_formulas": [{"formula": "Ca2FeH6", "space_group": "Fm-3m", "share_of_atoms": 0.545, "formation_energy_eV_per_atom": -0.606, "structure_is_from": "the Materials Project"}, {"formula": "Mg2FeH6", "space_group": "Fm-3m", "share_of_atoms": 0.273, "formation_energy_eV_per_atom": -0.32, "structure_is_from": "the Materials Project"}, {"formula": "MgH2", "space_group": "P4_2/mnm", "share_of_atoms": 0.182, "formation_energy_eV_per_atom": -0.265, "structure_is_from": "the Materials Project"}], "energy_above_that_mixture_meV_per_atom": -7}, "notes_on_the_results": {"notes": ["Through its 12 H, Ca shares faces with 6 Mg and 3 Fe, edges with 3 Ca, and corners with 9 Ca. Through its 10 H, Mg shares faces with 6 Ca and 3 Fe, and corners with 9 Mg. Through its 6 H, Fe shares faces with 4 Ca and 4 Mg.", "The formation energy is relative to fcc Ca, hcp Mg, ferromagnetic bcc Fe and H₂ molecules.", "The relaxed crystal is itself among the listed phases, one from the Materials Project, and the Materials Project or the COD lists a sample in its space group.", "No moments survive from a start with parallel spins.", "The band gap is direct, at Γ."]}, "run_times": {"relaxation_and_ground_state": ["The learned potential PET-OMat, first guess at the structure, which DFT may not use (33 atoms): 9 s on 4 vCPUs (AMD EPYC).", "r²SCAN single point, 2 runs (33 atoms): 15 s (32 k-points, spin-polarised) and 15 s (128 k-points) on 4 vCPUs (AMD EPYC).", "r²SCAN relaxation (33 atoms, 32 k-points, 5 steps): 10 s on 4 vCPUs (AMD EPYC).", "r²SCAN single point with band energies, 2 runs (33 atoms, 32 k-points): 8 s (bands at 2 k-points) and 16 s (bands at 19 k-points) on 4 vCPUs (AMD EPYC).", "Together these used 4.9 vCPU-minutes."]}}